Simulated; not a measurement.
{"formula": "Ra2PBr", "space_group": "R-3m", "property": "electric field gradients and quadrupole couplings", "method": {"name": "r²SCAN+rVV10", "program": "dft", "known_error": "In our tests on 74 crystals, 83 quadrupole couplings of various elements lay typically 10% from the measured ones, and within 25% four times in five, though small ones can be far off."}, "notes": ["The gradients are for atoms at rest. Vzz is the tensor's principal value of largest size. A coupling is the size of eQVzz/h, for the isotope's tabulated quadrupole moment Q (Stone, IAEA, INDC(NDS)-0833, 2021).", "We haven't compared a gradient at Ra with measurement, so the known error doesn't cover it.", "The values leave out spin–orbit coupling.", "The remaining notes are on the crystal's structure and ground state.", "Nearly all the compounds of Ra from which the hull is built are copies of like elements' compounds, so a missing competing phase is likelier than usual.", "The gap in r²SCAN+rVV10 is typically 20 to 30% too narrow, by our tests.", "With spin–orbit coupling a gap in r²SCAN+rVV10 is usually too narrow, so it needn't be nearer the real one than the gap without."], "values": {"sites": {"Ra": {"Vzz_1e21_V_per_m2": 10.3, "asymmetry": 0.0}, "P": {"Vzz_1e21_V_per_m2": 1.06, "asymmetry": 0.0}, "Br": {"Vzz_1e21_V_per_m2": -1.27, "asymmetry": 0.0, "Vzz_axis": "along c", "isotope": "79Br", "quadrupole_coupling_size_MHz": 9.51, "highest_NQR_line_MHz": 4.75}}}, "structure": {"cell": {"a": 4.816, "c": 24.081}, "sites": [["Ra", "6c", 0, 0, 0.2615], ["P", "3a", 0, 0, 0], ["Br", "3b", 0, 0, 0.5]], "relaxed_in": "r²SCAN+rVV10", "starting_structure": "a guess, made by putting other elements into another crystal's structure, with its cell estimated from like compounds, by learned potentials and a fit to DFT's volumes"}, "ground_state": {"method": "r²SCAN+rVV10", "program": "dft", "energy_above_hull_meV_per_atom": 0, "magnetic_order": "none"}, "notes_on_the_results": {"notes": ["By Löwdin's projections, Br's p orbital along the axis of Vzz holds 1.80 electrons, and the two across it 1.81 each on average. These counts move charge from anions to cations, so they compare only between sites with like neighbours, and to about 0.03 electron. In our tests an imbalance of under 0.2 electron followed the gradient poorly."]}, "run_times": {"this_property": ["r²SCAN+rVV10 single point with electric field gradients (4 atoms, 256 k-points): 15 s on 4 vCPUs (Intel Xeon).", "r²SCAN+rVV10 single point (4 atoms, 256 k-points): 18 s on 4 vCPUs (Intel Xeon).", "Together these used 2.2 vCPU-minutes."]}}